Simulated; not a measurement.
{"formula": "Ca4Zn2N", "space_group": "I4_1/amd", "property": "electric field gradients and quadrupole couplings", "method": {"name": "r²SCAN", "program": "dft", "known_error": "These runs use the DFT code's usual PAW data, as the ground state did."}, "notes": ["The gradients are for atoms at rest. Vzz is the tensor's principal value of largest size. A coupling is the size of eQVzz/h, for the isotope's tabulated quadrupole moment Q (Stone, IAEA, INDC(NDS)-0833, 2021). A site's number counts its element's sites in the structure's order."], "caution": "Some of these results are doubtful; see the notes after them.", "structure": {"origin_choice": 2, "cell": {"a": 4.797, "c": 28.689}, "sites": [["Ca", "8e", 0, 0.25, 0.1247], ["Ca", "8e", 0, 0.25, 0.7929], ["Zn", "8e", 0, 0.25, 0.2809], ["N", "4a", 0, 0.75, 0.125]], "relaxed_in": "r²SCAN", "starting_structure": "a calculated one, made by putting other elements into a structure from the Materials Project or the Crystallography Open Database and relaxing it with the learned potential PET-OMat"}, "values": {"sites": {"Ca1": {"Vzz_1e21_V_per_m2": -10.1, "asymmetry": 0.06, "isotope": "43Ca", "quadrupole_coupling_size_MHz": 9.96, "highest_NQR_line_MHz": 2.13}, "Ca2": {"Vzz_1e21_V_per_m2": -4.43, "asymmetry": 0.17, "isotope": "43Ca", "quadrupole_coupling_size_MHz": 4.37, "highest_NQR_line_MHz": 0.933}, "Zn": {"Vzz_1e21_V_per_m2": null}, "N": {"Vzz_1e21_V_per_m2": -0.23, "asymmetry": 0.22, "Vzz_axis": "along c (towards a neighbouring Ca)", "isotope": "14N", "quadrupole_coupling_size_MHz": 0.112, "highest_NQR_line_MHz": 0.09}}}, "ground_state": {"method": "r²SCAN", "program": "dft", "energy_above_hull_meV_per_atom": 43, "magnetic_order": "antiferromagnetic"}, "notes_on_the_results": {"notes": ["In 10²¹ V/m², Vzz comes out as +1.43 (asymmetry 0.81) at Zn. That isn't given as a value, since it changes much with the k-points.", "At Ca1 and Ca2, a coarser mesh of k-points may change the gradient by up to a quarter, or by 0.04 × 10²¹ V/m² where it is small.", "The gradients are those of the magnetic state, whose order, uneven filling of the orbitals or slight distortion can give a site a gradient or an asymmetry that the structure's symmetry forbids. Where it makes a site's atoms differ, the largest is given. Vzz runs from −0.54 to +1.43 at Zn. An NQR line leaves out the hyperfine field of that order, which would split it.", "Where the asymmetry is near 1, Vzz's sign and axis say little.", "The remaining notes are on the crystal's structure and ground state.", "Only some starts reach its moments, and DFT often gives such a metal moments that the real one lacks, so this one's may not be real.", "In its magnetic order, a distortion shifts atoms by up to 0.02 Å, which is averaged out in the structure that is given."]}, "run_times": {"this_property": ["r²SCAN single point with electric field gradients (28 atoms, 192 k-points, spin-polarised): 3.2 min on 16 vCPUs (Intel Xeon).", "r²SCAN single point with electric field gradients on a coarser k-mesh as a check, 3 runs (28 atoms, 100 k-points, spin-polarised): 61 s to 1.9 min each on 16 vCPUs (Intel Xeon), summing to 4.6 min.", "r²SCAN search for the lowest filling of the orbitals with electric field gradients on a coarser k-mesh as a check (28 atoms, 100 k-points, spin-polarised): 11 min on 16 vCPUs (Intel Xeon).", "Together these used 5.1 vCPU-hours."]}}